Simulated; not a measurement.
{"formula": "Rb2AgNbS4", "space_group": "Fddd", "property": "surface energy and band edges", "of": {"face": "(0 1 1)", "termination": "Rb, with S at 0.26 Å beneath it as cut"}, "method": {"name": "r²SCAN+rVV10 on a slab, with HSE06 for the band edges that are marked so", "program": "dft", "known_error": "In our tests on ten faces, ionisation energies were on average 0.4 eV off in HSE06 and 0.8 in r²SCAN, and up to 1.1 and 1.7 too low (MgO), and seven faces' affinities 0.3 and 0.4 eV off on average, and up to 0.9 and 1.2; the surface energy is untested."}, "notes": ["The cut breaks 15.1 Rb–S (3.42 to 3.74 Å) bonds per nm², for the two new faces together.", "The slab is bare and stoichiometric. A learned potential (PET-OMat) chose its cut and starting positions, from which r²SCAN+rVV10 relaxed it, with its middle held. A reconstruction may have been missed.", "The remaining notes are on the crystal's structure and ground state.", "r²SCAN+rVV10 puts Cu's and Ag's filled d levels too high, so such a compound's gap is typically 0.6 to 1.1 eV too narrow, and can close."], "structure": {"origin_choice": 2, "cell": {"a": 5.906, "b": 13.459, "c": 23.266}, "sites": [["Rb", "16g", 0.125, 0.125, 0.4443], ["Ag", "8a", 0.125, 0.125, 0.125], ["Nb", "8b", 0.125, 0.125, 0.625], ["S", "32h", 0.0917, 0.2737, 0.9322]], "relaxed_in": "r²SCAN+rVV10", "starting_structure": "a measured one from the Crystallography Open Database", "slab": {"atoms": 48, "thickness_A": 17.5, "surface_cell": {"a": 5.91, "b": 13.44, "gamma": 90.0}}}, "values": {"surface_energy_J_per_m2": 0.22, "ionisation_energy_eV": 4.43, "electron_affinity_eV": 1.96, "ionisation_energy_hse06_eV": 4.8, "electron_affinity_hse06_eV": 1.67, "gap_at_face_eV": 2.47, "tensile_surface_stress_averaged_over_directions_N_per_m": 0.1, "outer_atoms_move_out_from_slab_middle_A": {"Rb": -0.22}}, "ground_state": {"method": "r²SCAN+rVV10", "program": "dft", "energy_above_hull_meV_per_atom": 0, "magnetic_order": "none"}, "run_times": {"this_property": ["The learned potential PET-OMat, first guess at the structure, which DFT may not use (16 atoms): 11 s on 4 vCPUs (AMD EPYC).", "The learned potential PET-OMat, screening and relaxations of candidate slabs, 3 runs (at most 128 atoms): from 49 s (1 face) to 4.1 min (15 faces) on 16 vCPUs, summing to 5.8 min.", "r²SCAN+rVV10 relaxation in a fixed cell, 6 runs (cell with vacuum): from 11 s (16 atoms, 9 k-points, 5 steps) to 35 s (48 atoms, 6 k-points, 5 steps) on 16 vCPUs (AMD EPYC), summing to 2.4 min.", "r²SCAN+rVV10 single point, 7 runs: from 14 s (16 atoms, 6 k-points, cell with vacuum) to 25 s (32 atoms, 3 k-points, cell with vacuum) on 4 vCPUs (AMD EPYC), summing to 2.3 min.", "r²SCAN+rVV10 single point, 5 runs (cell with vacuum): from 15 s (32 atoms, 12 k-points) to 30 s (48 atoms, 8 k-points) on 16 vCPUs (AMD EPYC), summing to 1.7 min.", "r²SCAN+rVV10 single point with band energies, 3 runs (cell with vacuum): from 36 s (32 atoms, 12 k-points, bands at 29 k-points) to 59 s (48 atoms, 8 k-points, bands at 22 k-points) on 16 vCPUs (AMD EPYC), summing to 2.4 min.", "r²SCAN+rVV10 single point with band energies (16 atoms, 24 k-points, bands at 1 k-point): 15 s on 4 vCPUs (AMD EPYC).", "HSE06 single point with band energies (16 atoms, 24 k-points, bands at 2 k-points): 38 s on 16 vCPUs (AMD EPYC).", "HSE06 single point, 3 runs (cell with vacuum): from 21 s (16 atoms, 6 k-points) to 39 s (32 atoms, 3 k-points) on 16 vCPUs (AMD EPYC), summing to 96 s.", "Together these used 4.1 vCPU-hours.", "These runs were for 3 cuts of its faces together."]}}